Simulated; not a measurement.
{"property": "how strain changes a hop's barrier", "host": "wurtzite ZnO", "formula": "ZnO", "defect": "an interstitial Pd", "symbol": "Pd_i", "method": "Plane-wave PAW DFT, in a supercell of 140 sites with one k-point away from Γ, Gaussian smearing of 0.01 eV and no symmetry, at 0 K and without vibrations, dispersion or spin–orbit coupling. The starts are the lowest form and the highest saddle of the lowest path for long-range travel that a search with elastic bands had found in r²SCAN, without strain and with an older build. r²SCAN relaxed the atoms to 0.005 eV/Å without strain, and to 0.01 at each strain of the series. The saddle, to twice those forces, came from a minimum-mode search that tested its curvature and order once but not its ends, and was mostly followed by relaxations across that mode and our own Newton steps along it. HSE06 and PBEsol each moved the atoms again, without strain. Each method has its own lattice and elastic constants, and its cutoff's middle is 570 eV in r²SCAN, 510 eV in HSE06 and 510 eV in PBEsol. Each relaxed cell was searched for lower electronic states, with an open shell's net spin held. A strained one starts from the unstrained structure and magnetic order, so another form may come lower under strain. Dipoles come from the stress less the perfect supercell's, averaged over the defect's own symmetry. Charged formation energies have Kumagai and Oba's correction, with r²SCAN's static permittivity and its slope in the strain. Their dipoles take the band edge's own slope, in place of the program's estimated offset. A barrier is a plain difference of energies.", "known_error": "This kind missed its check against measurements. The main methods missed five measured migration volumes, all small, by 93% of their mean size on average. Only one was in a host with a gap, germanium, where r²SCAN has the right sign but over twice the size. No saddle's anisotropy was checked. A migration volume can depend on the supercell's size, mostly in oxides and Ge. In r²SCAN a larger supercell changed 13 of 77 migration volumes by over 10% and 0.5 Å³, with a median of 19% among those. Ten of them were among the 32 in oxides, and two among the five in Ge.", "definitions": "Strain and stress are positive in tension. The conventional cell's a lies along x and its b in the plane of x and y, and tensors are listed as xx, yy, zz, yz, xz and xy. The elastic dipole is minus the formation energy's slope in the strain, with the atoms' chemical potentials fixed. The relaxation volume is that energy's slope in the pressure, where 1 Å³ is 6.24 meV/GPa. It's the crystal's change of volume at a fixed number of sites. An atom's listed neighbours are only its nearest, and may leave out bonds that are over about a tenth longer. A charged defect's values depend on where its electrons go, and have the Fermi level tied to the valence band's top unless they name the conduction band. Where a strain splits either edge, dipoles and slopes take its mean. The barrier is the saddle's energy over the lowest form's, which needn't lie beside it, and leaves out the defect's formation. The migration dipole is the saddle's less the mean over the lowest form's orientations, and a positive migration volume means that pressure raises the barrier. Under biaxial strain the crystal is a film on the named plane with a free face, and under uniaxial stress a bar along the named direction with free sides, both by linear elasticity. Slopes are for the printed orientation under each equivalent plane or direction. The series takes at each sign the one that lowers the energy most, as if the defect could turn, and does so for the form and the saddle separately, so it gives the easiest copy of this hop, which needn't be enough for long-range travel. The barrier's slopes hold only while a strain splits the lowest form's orientations by less than kT.", "notes": ["Another form lay within 0.15 eV of the lowest, and could fall below it under strain.", "Another path's top lay within 0.15 eV of this saddle, and could come lower under strain.", "This charge needn't be the stable one at a given Fermi level.", "Without strain, one such path runs only within one plane, or any equivalent one, and the search found none as low that spreads further.", "All the methods share a supercell and k-point that needn't have the host's symmetry. Where an unpaired electron has nearly equal orbitals to choose from, that can pick one or turn the dipole."], "host_crystal": {"space_group": "P6_3mc", "a_b_c_Å": {"r²SCAN": [3.236, 3.236, 5.211], "HSE06": [3.249, 3.249, 5.221], "PBEsol": [3.23, 3.23, 5.213]}, "volume_per_atom_Å3": {"r²SCAN": 11.81, "HSE06": 11.94, "PBEsol": 11.77}, "bulk_modulus_GPa": {"r²SCAN": 150, "HSE06": 145, "PBEsol": 145}, "elastic_constants_in_r²SCAN_GPa": {"C11": 210, "C12": 130, "C13": 113, "C33": 222, "C44": 38, "C66": 40}, "band_gap_eV": {"r²SCAN": 1.26, "HSE06": 2.52, "PBEsol": 0.72}, "gap_under_pressure_meV_per_GPa": {"r²SCAN": 10.3, "HSE06": 16.1, "PBEsol": 9.9}}, "lowest_form": {"charge": 1, "net_spin_μB": 1, "structure_in_r²SCAN": {"point_group_within_0.04_Å": "m", "in_words": "One Pd lies between the sites, with 2 O at 1.98 to 2.05 Å, 2 Zn at 2.35 to 2.47 Å and 2 Zn at 2.73 to 2.74 Å. One Zn lies between the sites, with 2 O at 1.88 to 1.89 Å, 1 O at 2.06 Å, 1 Pd at 2.35 Å and 2 Zn at 2.61 to 2.62 Å. A site of Zn, which in the perfect crystal has 4 neighbours at a mean 1.97 Å, is empty, with 3 O at 2.16 to 2.23 Å and 1 O at 2.67 Å from its middle. The host's other largest moves are O by 0.70 Å, Zn by 0.45 Å, Zn by 0.37 Å and Zn by 0.35 Å. The largest moments, in μB, are 0.54 on Pd.", "nearest_atoms_Å": ["Zn 0.49 -0.30 -1.03", "Pd -0.60 0.37 0.95", "O 0.14 -2.13 -0.77", "O 1.89 0.93 -0.75", "O 0.10 -0.06 2.75", "O -1.61 0.94 -0.74", "O 0.18 -0.10 -3.06", "Zn -1.73 1.00 3.05", "Zn 0.10 -2.18 -2.81", "Zn 1.93 1.00 -2.78", "Zn -1.52 2.78 0.07", "Zn -3.15 -0.07 0.06"]}, "Bader_charges_and_volumes_in_r²SCAN": "Pd +0.37 e and 17.7 Å³; Zn +1.19 e and 10.2 Å³; the perfect host's O -1.29 e and 13.1 Å³; the perfect host's Zn +1.29 e and 10.5 Å³", "elastic_dipole_eV": {"r²SCAN": [17.4, 16.7, 19.6, 0.7, -1.2, -0.6], "HSE06": [16.6, 15.8, 19.7, 0.6, -1.0, -0.7], "PBEsol": [17.5, 16.8, 18.5, 0.8, -1.4, -0.6]}, "relaxation_volume_Å3": {"r²SCAN": 19.2, "HSE06": 19.2, "PBEsol": 19.4}, "relaxation_volume_with_the_Fermi_level_at_the_conduction_band_Å3": {"r²SCAN": 20.8, "HSE06": 21.8, "PBEsol": 21.0}}, "saddle": {"charge": 1, "net_spin_μB": 1, "structure_in_r²SCAN": {"point_group_within_0.04_Å": "m", "in_words": "One Pd lies between the sites, with 2 O at 2.15 to 2.16 Å, 6 Zn at 2.43 to 2.71 Å and 3 O at 2.48 to 2.53 Å. One Zn has 3 O at 1.87 to 2.00 Å and 1 Pd at 2.43 Å, and lies 0.64 Å from a site of Zn, which in the perfect crystal has 4 neighbours at a mean 1.97 Å. The host's other largest moves are Zn by 0.63 Å, O by 0.38 Å and Zn by 0.33 Å. The largest moments, in μB, are 0.65 on Pd.", "nearest_atoms_Å": ["Zn -0.04 -0.94 -0.77", "Pd 0.04 0.94 0.77", "O -0.15 -2.81 -0.89", "O 1.64 0.02 -1.10", "O -1.71 0.15 -0.79", "O 1.42 1.94 2.09", "O -0.13 -0.78 2.06", "Zn 1.61 1.95 -0.77", "Zn -1.95 2.09 -0.14", "O -0.16 2.87 -0.79", "O -1.93 2.08 1.89", "Zn 1.60 0.03 2.66", "Zn -1.84 0.16 2.54", "Zn -0.24 2.97 2.56", "Zn 1.54 0.08 -3.08"]}, "Bader_charges_and_volumes_in_r²SCAN": "Pd +0.41 e and 14.5 Å³; Zn +1.23 e and 10.6 Å³", "elastic_dipole_eV": {"r²SCAN": [20.4, 17.2, 18.1, 1.3, -2.2, -2.7], "HSE06": [19.6, 16.5, 17.2, 1.3, -2.2, -2.7], "PBEsol": [19.5, 16.3, 17.3, 1.3, -2.3, -2.8]}, "relaxation_volume_Å3": {"r²SCAN": 19.8, "HSE06": 19.6, "PBEsol": 19.5}, "relaxation_volume_with_the_Fermi_level_at_the_conduction_band_Å3": {"r²SCAN": 21.5, "HSE06": 22.2, "PBEsol": 21.1}}, "hop": {"largest_moves_between_its_ends": "Pd by (-1.6, -2.8, 0.0) Å, Zn by (-0.5, 0.2, 1.1) Å and Zn by (0.5, -0.3, -1.1) Å", "barrier_eV": {"r²SCAN": 0.52, "HSE06": 0.48, "PBEsol": 0.55}, "migration_dipole_eV": {"r²SCAN": [3.3, 0.2, -1.5, 1.3, -2.2, -2.7], "HSE06": [3.4, 0.3, -2.5, 1.3, -2.2, -2.7], "PBEsol": [2.4, -0.8, -1.2, 1.3, -2.3, -2.8]}, "migration_volume_Å3": {"r²SCAN": 0.7, "HSE06": 0.4, "PBEsol": 0.1}, "slopes_of_the_barrier": {"meV_per_%_of_biaxial_strain": {"(0 0 1)": {"r²SCAN": -50, "HSE06": -62, "PBEsol": -29}}, "meV_per_%_of_strain_under_uniaxial_stress": {"[1 0 0], [0 1 0]": {"r²SCAN": -37, "HSE06": -40, "PBEsol": -31}, "[1 1 0]": {"r²SCAN": 33, "HSE06": 28, "PBEsol": 40}}}, "classical_rates_with_an_assumed_prefactor_of_1e13_per_s": {"at_400_°C": {"log10_of_hops_per_s": {"r²SCAN": 9.1, "HSE06": 9.4, "PBEsol": 8.8}, "factor_at_1_GPa_of_pressure": {"r²SCAN": 0.93, "HSE06": 0.96, "PBEsol": 0.99}, "range_of_the_methods_in_decades": 0.6}}}, "agreement_of_the_methods": "Each of the defect's volumes and slopes has 3 methods. Of the 8 that aren't close to zero, they agree on every sign, and their range is a median 13% of the largest size.", "series_in_r²SCAN": {"hydrostatic_pressure": {"volume_change_%": [-1.5, 0.0, 1.5], "pressure_GPa": [2.33, 0.0, -2.17], "lowest_form": {"mean_distance_from_Pd_to_its_2_nearest_O_Å": [2.019, 2.017, 2.015]}, "saddle": {"mean_distance_from_Pd_to_its_2_nearest_O_Å": [2.147, 2.155, 2.163]}, "barrier_eV": [0.538, 0.525, 0.52]}, "biaxial_strain_on_(0 0 1)": {"strain_%": [-2.0, -1.0, 0.0, 1.0, 2.0], "stress_GPa": [-4.6, -2.27, 0.0, 2.19, 4.27], "volume_change_per_unit_strain": 0.98, "lowest_form": {"mean_distance_from_Pd_to_its_2_nearest_O_Å": [2.033, 2.027, 2.017, 2.011, 2.01]}, "saddle": {"mean_distance_from_Pd_to_its_2_nearest_O_Å": [2.129, 2.142, 2.155, 2.168, 2.182]}, "barrier_eV": [0.66, 0.588, 0.525, 0.492, 0.471]}, "uniaxial_stress_along_[1 0 0]_unless_another_is_named": {"strain_%": [-1.0, 0.0, 1.0], "stress_GPa": [-1.21, 0.0, 1.18], "volume_change_per_unit_strain": 0.26, "lowest_form": {"direction": ["[1 1 0]", null, "[1 0 0]"], "mean_distance_from_Pd_to_its_2_nearest_O_Å": [2.021, 2.017, 2.012]}, "saddle": {"direction": ["[1 1 0]", null, "[1 0 0]"], "mean_distance_from_Pd_to_its_2_nearest_O_Å": [2.15, 2.155, 2.157]}, "barrier_eV": [0.504, 0.525, 0.495]}}, "run_times": ["r²SCAN relaxation and search for lower states of the perfect supercell, in the DFT code (140 atoms): 112 s on 8 vCPUs (AMD EPYC).", "r²SCAN relaxation and search for lower states, in the DFT code (141 atoms): 312 s on 8 vCPUs (Intel Xeon).", "r²SCAN relaxations and searches for lower states under strain of the perfect supercell, in the DFT code, 4 runs (140 atoms): 156 to 310 s each on 8 vCPUs (AMD EPYC).", "r²SCAN relaxations and searches for lower states under strain, in the DFT code (141 atoms): 3,020 s on 8 vCPUs (Intel Xeon).", "r²SCAN saddle search and search for lower states, in the DFT code (141 atoms): 2,074 s on 8 vCPUs (Intel Xeon).", "r²SCAN saddle searches and searches for lower states under strain, in the DFT code (141 atoms): 3,830 s on 8 vCPUs (Intel Xeon).", "HSE06 relaxation and search for lower states of the perfect supercell, in the DFT code (140 atoms): 24 s on one H200.", "HSE06 relaxation and search for lower states, in the DFT code (141 atoms): 33 s on one H100.", "HSE06 saddle search and search for lower states, in the DFT code (141 atoms): 32 s on one H100.", "PBEsol relaxation and search for lower states of the perfect supercell, in the DFT code (140 atoms): 54 s on 8 vCPUs (AMD EPYC).", "PBEsol relaxation and search for lower states, in the DFT code (141 atoms): 173 s on 8 vCPUs (Intel Xeon).", "PBEsol saddle search and search for lower states, in the DFT code (141 atoms): 175 s on 8 vCPUs (Intel Xeon)."]}